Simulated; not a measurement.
{"series": "Ions by the loss of OMe from SnMeₙ(OMe), in the gas", "what_changes": "the number of Me ligands, n", "about": "These values are gathered from the members' own records, and the series may have further members that aren't given here. A pair of members is compared in the methods that have both. The methods disagree on it if two put it in opposite orders, each by more than any stated margin, and it's otherwise too close to tell if one is within that margin. Signs are counted likewise. A percentage is null where the mean size is within the margin. Agreement between methods doesn't show that they're right.", "quantities": [{"quantity": "the threshold at 0 K of dissociative attachment, with the electron on what is lost, in eV", "methods_and_checks": ["A threshold is the least energy that an electron has to bring for the parts at rest, with no barrier or resonance calculated, and a negative one means that the step gives out energy. Single points in PySCF, in a triple-zeta basis with diffuse functions (quadruple zeta for CCSD(T)), on ωB97X-D3(BJ) structures, with a shared spin–orbit shift and, unless the value is vertical, zero-point energy. A member may never have been made. Each ion has the lowest form that any start reached. Other isomers weren't searched for, and may lie lower. Thresholds of attachment aren't checked against measurements."], "members": [{"member": "e⁻ + Sn(OMe) → Sn + OCH3⁻", "note": "One determinant may give only part of the spin–orbit lowering of the free Sn, so thresholds that produce it may be too high.", "ωB97M-V": 1.62, "PBE0-D3(BJ)": 1.62, "r²SCAN-D4": 1.66, "B2GP-PLYP-D3(BJ)": 1.69, "CCSD(T)": 1.64}, {"member": "e⁻ + SnMe(OMe) → SnMe + OCH3⁻", "ωB97M-V": 1.85, "PBE0-D3(BJ)": 1.81, "r²SCAN-D4": 1.84, "B2GP-PLYP-D3(BJ)": 1.92, "CCSD(T)": 1.91}, {"member": "e⁻ + SnMe2(OMe) → SnMe2 + OCH3⁻", "ωB97M-V": 0.74, "PBE0-D3(BJ)": 0.79, "r²SCAN-D4": 0.87, "B2GP-PLYP-D3(BJ)": 0.74, "CCSD(T)": 0.75}, {"member": "e⁻ + SnMe3(OMe) → SnMe3 + OCH3⁻", "ωB97M-V": 2.01, "PBE0-D3(BJ)": 1.93, "r²SCAN-D4": 1.87, "B2GP-PLYP-D3(BJ)": 2.03, "CCSD(T)": 2.08}], "agreement": {"margin": 0.05, "all methods": {"on_each_member's_sign": {"agree": 4, "disagree": 0}, "on_each_pair's_order": {"agree": 5, "disagree": 0, "too_close_to_tell": 1}}, "PBE0-D3(BJ) against ωB97M-V": {"on_each_member's_sign": {"agree": 4, "disagree": 0}, "on_each_pair's_order": {"agree": 6, "disagree": 0}, "mean_difference": -0.0175, "mean_absolute_difference_as_percent_of_the_mean_size": 2.7, "mean_absolute_difference_in_changes_between_members_as_percent_of_their_mean_size": 10.6}, "r²SCAN-D4 against ωB97M-V": {"on_each_member's_sign": {"agree": 4, "disagree": 0}, "on_each_pair's_order": {"agree": 5, "disagree": 0, "too_close_to_tell": 1}, "mean_difference": 0.005, "mean_absolute_difference_as_percent_of_the_mean_size": 5.1, "mean_absolute_difference_in_changes_between_members_as_percent_of_their_mean_size": 21.3}, "B2GP-PLYP-D3(BJ) against ωB97M-V": {"on_each_member's_sign": {"agree": 4, "disagree": 0}, "on_each_pair's_order": {"agree": 6, "disagree": 0}, "mean_difference": 0.04, "mean_absolute_difference_as_percent_of_the_mean_size": 2.6, "mean_absolute_difference_in_changes_between_members_as_percent_of_their_mean_size": 6.4}, "CCSD(T) against ωB97M-V": {"on_each_member's_sign": {"agree": 4, "disagree": 0}, "on_each_pair's_order": {"agree": 6, "disagree": 0}, "mean_difference": 0.04, "mean_absolute_difference_as_percent_of_the_mean_size": 2.6, "mean_absolute_difference_in_changes_between_members_as_percent_of_their_mean_size": 5.4}}}, {"quantity": "the threshold at 0 K of dissociative ionisation, in eV", "methods_and_checks": ["A threshold is the least energy that an electron has to bring for the parts at rest, with no barrier or resonance calculated, and a negative one means that the step gives out energy. Single points in PySCF, in a triple-zeta basis with diffuse functions (quadruple zeta for CCSD(T)), on ωB97X-D3(BJ) structures, with a shared spin–orbit shift and, unless the value is vertical, zero-point energy. A member may never have been made. Each ion has the lowest form that any start reached. Other isomers weren't searched for, and may lie lower. The check that follows covers only the members that are marked as within it. On 16 measured thresholds of dissociative ionisation (of halomethanes, three hydrides and three carbonyls), ωB97M-V is off by a mean of 0.25 eV (2.1%), which passes the limit of 3% that was set beforehand, as do its trends."], "members": [{"member": "e⁻ + Sn(OMe) → Sn⁺ + OCH3 + 2 e⁻", "ωB97M-V": 10.12, "PBE0-D3(BJ)": 10.15, "r²SCAN-D4": 10.3, "B2GP-PLYP-D3(BJ)": 10.26, "CCSD(T)": 10.31}, {"member": "e⁻ + SnMe(OMe) → SnMe⁺ + OCH3 + 2 e⁻", "ωB97M-V": 10.04, "PBE0-D3(BJ)": 9.97, "r²SCAN-D4": 10.1, "B2GP-PLYP-D3(BJ)": 10.14, "CCSD(T)": 10.23}, {"member": "e⁻ + SnMe2(OMe) → SnMe2⁺ + OCH3 + 2 e⁻", "ωB97M-V": 9.85, "PBE0-D3(BJ)": 9.73, "r²SCAN-D4": 9.81, "B2GP-PLYP-D3(BJ)": 9.9, "CCSD(T)": 10.06}, {"member": "e⁻ + SnMe3(OMe) → SnMe3⁺ + OCH3 + 2 e⁻", "ωB97M-V": 9.77, "PBE0-D3(BJ)": 9.6, "r²SCAN-D4": 9.66, "B2GP-PLYP-D3(BJ)": 9.82, "CCSD(T)": 9.99}], "agreement": {"margin": 0.05, "all methods": {"on_each_member's_sign": {"agree": 4, "disagree": 0}, "on_each_pair's_order": {"agree": 6, "disagree": 0}}, "PBE0-D3(BJ) against ωB97M-V": {"on_each_member's_sign": {"agree": 4, "disagree": 0}, "on_each_pair's_order": {"agree": 6, "disagree": 0}, "mean_difference": -0.0825, "mean_absolute_difference_as_percent_of_the_mean_size": 1.0, "mean_absolute_difference_in_changes_between_members_as_percent_of_their_mean_size": 52.4}, "r²SCAN-D4 against ωB97M-V": {"on_each_member's_sign": {"agree": 4, "disagree": 0}, "on_each_pair's_order": {"agree": 6, "disagree": 0}, "mean_difference": 0.0225, "mean_absolute_difference_as_percent_of_the_mean_size": 1.0, "mean_absolute_difference_in_changes_between_members_as_percent_of_their_mean_size": 78.2}, "B2GP-PLYP-D3(BJ) against ωB97M-V": {"on_each_member's_sign": {"agree": 4, "disagree": 0}, "on_each_pair's_order": {"agree": 6, "disagree": 0}, "mean_difference": 0.085, "mean_absolute_difference_as_percent_of_the_mean_size": 0.9, "mean_absolute_difference_in_changes_between_members_as_percent_of_their_mean_size": 25.8}, "CCSD(T) against ωB97M-V": {"on_each_member's_sign": {"agree": 4, "disagree": 0}, "on_each_pair's_order": {"agree": 6, "disagree": 0}, "mean_difference": 0.203, "mean_absolute_difference_as_percent_of_the_mean_size": 2.0, "mean_absolute_difference_in_changes_between_members_as_percent_of_their_mean_size": 8.9}}}, {"quantity": "the threshold at 0 K of dissociative attachment, with the electron on what remains, in eV", "methods_and_checks": ["A threshold is the least energy that an electron has to bring for the parts at rest, with no barrier or resonance calculated, and a negative one means that the step gives out energy. Single points in PySCF, in a triple-zeta basis with diffuse functions (quadruple zeta for CCSD(T)), on ωB97X-D3(BJ) structures, with a shared spin–orbit shift and, unless the value is vertical, zero-point energy. A member may never have been made. Each ion has the lowest form that any start reached. Other isomers weren't searched for, and may lie lower. Thresholds of attachment aren't checked against measurements."], "members": [{"member": "e⁻ + Sn(OMe) → Sn⁻ + OCH3", "ωB97M-V": 1.97, "PBE0-D3(BJ)": 1.74, "r²SCAN-D4": 1.69, "B2GP-PLYP-D3(BJ)": 2.07, "CCSD(T)": 1.94}, {"member": "e⁻ + SnMe(OMe) → SnMe⁻ + OCH3", "ωB97M-V": 2.49, "PBE0-D3(BJ)": 2.25, "r²SCAN-D4": 2.19, "B2GP-PLYP-D3(BJ)": 2.58, "CCSD(T)": 2.53}, {"member": "e⁻ + SnMe2(OMe) → SnMe2⁻ + OCH3", "ωB97M-V": 1.49, "PBE0-D3(BJ)": 1.38, "r²SCAN-D4": 1.37, "B2GP-PLYP-D3(BJ)": 1.53, "CCSD(T)": 1.53}, {"member": "e⁻ + SnMe3(OMe) → SnMe3⁻ + OCH3", "ωB97M-V": 1.91, "PBE0-D3(BJ)": 1.83, "r²SCAN-D4": 1.75, "B2GP-PLYP-D3(BJ)": 1.97, "CCSD(T)": 2.0}], "agreement": {"margin": 0.05, "all methods": {"on_each_member's_sign": {"agree": 4, "disagree": 0}, "on_each_pair's_order": {"agree": 5, "disagree": 1}}, "PBE0-D3(BJ) against ωB97M-V": {"on_each_member's_sign": {"agree": 4, "disagree": 0}, "on_each_pair's_order": {"agree": 5, "disagree": 1}, "mean_difference": -0.165, "mean_absolute_difference_as_percent_of_the_mean_size": 8.4, "mean_absolute_difference_in_changes_between_members_as_percent_of_their_mean_size": 19.6}, "r²SCAN-D4 against ωB97M-V": {"on_each_member's_sign": {"agree": 4, "disagree": 0}, "on_each_pair's_order": {"agree": 5, "disagree": 1}, "mean_difference": -0.215, "mean_absolute_difference_as_percent_of_the_mean_size": 10.9, "mean_absolute_difference_in_changes_between_members_as_percent_of_their_mean_size": 21.6}, "B2GP-PLYP-D3(BJ) against ωB97M-V": {"on_each_member's_sign": {"agree": 4, "disagree": 0}, "on_each_pair's_order": {"agree": 6, "disagree": 0}, "mean_difference": 0.0725, "mean_absolute_difference_as_percent_of_the_mean_size": 3.7, "mean_absolute_difference_in_changes_between_members_as_percent_of_their_mean_size": 6.9}, "CCSD(T) against ωB97M-V": {"on_each_member's_sign": {"agree": 4, "disagree": 0}, "on_each_pair's_order": {"agree": 5, "disagree": 1}, "mean_difference": 0.035, "mean_absolute_difference_as_percent_of_the_mean_size": 2.5, "mean_absolute_difference_in_changes_between_members_as_percent_of_their_mean_size": 11.8}}}]}